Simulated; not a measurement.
{"subject": "Diffusion of one Mo adatom on Cu(100) with Au in a quarter of its top layer", "series": ["Adatoms on Cu(100) with Au in a quarter of its top layer, in which the adatom changes", "Mo adatoms on Cu(100), with a solute in a quarter of its top layer, in which the solute changes"], "substrate": "The cell has Au₄Cu₇₆ and one adatom, in 10.07 × 10.07 Å at 90°, and is 22.6 Å high. It was cut from the fcc crystal (a = 3.561 Å in r²SCAN+rVV10), with close-packed rows along x, and its lowest 32 atoms are held. The added element's arrangement is a chosen model, p(2×2), and wasn't compared with others, such as mixed, clustered or misfitted ones. The clean slab was relaxed in each semilocal method, also from one random shake, which found nothing lower by over 0.02 eV. No other reconstruction was tried, whatever the real face does.", "method": {"r²SCAN+rVV10": "Plane-wave PAW in the DFT code, with a cutoff of 450 eV (the middle of a smooth one), 3 × 3 k-points centred on Γ, Gaussian smearing of 0.15 eV extrapolated to zero, and a dipole correction. Spin is collinear, with a free moment. Each site and saddle is converged to 0.03 eV/Å on DFT's own forces, and each saddle's DFT curvature along its path is negative or nearly zero, unless a doubt says otherwise. Forces had an SCF tolerance of 1e-6 eV an atom, which is looser than the default. Each energy had the default, and the program's search for lower electronic states.", "PBEsol": "Converged in the same way at its own lattice constant (+0.1%), with a cutoff of 420 eV. r²SCAN+rVV10's points didn't give its barriers, so it had a search of its own, from those paths.", "RPBE": "Converged in the same way at its own lattice constant (+3.2%), with a cutoff of 420 eV. r²SCAN+rVV10's points didn't give its barriers, so it had a search of its own, from those paths.", "search": "The learned potential PET-MAD-S v1.6.0 and then PET-OMat-S v1.0.0, corrected to this case's 40 r²SCAN+rVV10 points, proposed the structures. From 9 unlike places it found 1 site and traced 2 paths between sites, and 5 exchanges with one surface atom, of which DFT followed the lowest if it came within about 0.6 eV of the hops. Every energy here is DFT's, but which sites a saddle joins, and the stability of each point in other directions, rest on that corrected potential.", "left_out": "The energies have no zero-point or thermal part, and no spin–orbit coupling. The cell is neutral, and the surface has no defects but those named."}, "known_errors": ["No measurement on a strained, capped, alloyed or partly covered metal was compared. Against 87 measured barriers on flat faces, mostly of metals, r²SCAN+rVV10's median error is 26% (0.08 eV), more often too high than too low, which misses our mark of 20%. Between cases that share an adatom or a substrate and differ by over 0.1 eV, it has the right order in 169 of 186 pairs, with a mean error of 47% of the mean difference. The measurements have errors too, and those of different laboratories sometimes differ severalfold. On the 67 that all three have, the median errors are 25% in r²SCAN+rVV10, 26% in PBEsol and 19% in RPBE.", "Against 26 measured adsorption energies of metal atoms, nearly all on metals, r²SCAN+rVV10's median error is 26% (0.53 eV; always guessing the measured median gives 15%), and it binds too strongly in 21. That misses our mark of 10%.", "A harder search from other starts, begun on another potential, was made for 24 random cases of this sort. It changed none of 31 barriers by over 0.03 eV, and 2 more had a value in only one of the searches. Rearranged structures are only met by chance, and it met one over 0.1 eV below the usual search's lowest in 1 of those cases. In one its lowest site was 1.6 eV (20%) higher.", "In 15 random cases on flat metals, two more layers with a finer k-mesh and more vacuum changed barriers by a mean of 0.01 eV (2% of their mean size) and at most 0.03 eV, and adsorption energies by a mean of 0.04 eV (1% or less of their mean size) and at most 0.14 eV. In 1 case the larger cell gave no barrier. In one more the two cells' lowest sites were unlike structures, 2.8 eV apart.", "In 11 random cases on flat metals, a wider cell changed barriers by a mean of 0.01 eV (3% of their mean size) and at most 0.07 eV, and adsorption energies by a mean of 0.04 eV (1% of their mean size) and at most 0.11 eV. In one more the two cells' lowest sites were unlike structures, 1.1 eV apart."], "meanings": "An adsorption energy is from the clean slab and the free atom, and is negative where the atom binds. A barrier for hopping is the highest saddle on the lowest route that was found from the adatom's lowest site to a copy of it, less that site's energy. A structure counts as rearranged, and not as a site, if an atom of the slab has left its place, or if the adatom lies over 2 Å below where it would touch the slab from above (by covalent radii).", "doubts": ["Some of these results are doubtful; see the notes after them."], "energies_eV": {"barrier for hopping, in the easiest direction": {"r²SCAN+rVV10": 0.413, "PBEsol": 0.542, "RPBE": 0.453}, "adsorption energy": {"r²SCAN+rVV10": -2.634, "PBEsol": -3.103, "RPBE": -2.127}, "adsorption energy in the rearranged structure": {"r²SCAN+rVV10": -3.223}}, "not_found": ["PBEsol has no barrier for exchange with a surface atom, as it didn't converge on a saddle at the top of the path.", "The barrier for exchange with a surface atom isn't given in r²SCAN+rVV10, as r²SCAN+rVV10's lowest route slides a whole endless row of the surface, which only so small a cell allows. That route's top lies 0.63 eV above the site.", "The barrier for exchange with a surface atom isn't given in RPBE, as RPBE's lowest route slides a whole endless row of the surface, which only so small a cell allows. That route's top lies 0.42 eV above the site."], "agreement_between_methods": ["The barrier for hopping spans 0.129 eV among these 3 methods, or 27% of their mean size.", "The adsorption energy spans 0.976 eV among these 3 methods, or 37% of their mean size.", "They agree on the sign of each energy that more than one of them gives."], "rates_per_second": {"about": "At 25, 100, 250 and 400 °C, for crossing one copy of that saddle from the site that its barrier counts from, by transition-state theory with no tunnelling or recrossing. Every method takes r²SCAN+rVV10's prefactors, which treat the adatom alone, on a held slab, as a quantum harmonic oscillator. The prefactors haven't been checked against measurements, and an error of 0.1 eV in a barrier changes a rate 49-fold at 25 °C and 5.6-fold at 400 °C.", "hopping, in the easiest direction": {"prefactor": "5.0e12, 5.0e12, 5.0e12, 5.0e12 (from vibrations of 2.0, 2.9 and 3.9 THz at the site, and 1.1 and 4.3 THz across the saddle)", "r²SCAN+rVV10": "5.2e5, 1.3e7, 5.2e8, 4.0e9", "PBEsol": "3.4e3, 2.4e5, 3.0e7, 4.3e8", "RPBE": "1.1e5, 3.8e6, 2.1e8, 2.0e9", "fastest_over_slowest": "1.5e2, 55, 17, 9.2"}}, "routes_in_r²SCAN+rVV10": {"barrier for hopping, in the easiest direction": "Routes of this height span the whole plane. On the corrected potential one of them has 2 moves, of 2.1 and 2.9 Å, and advances by (-5.0, 0.0) Å."}, "sites_and_saddles_in_r²SCAN+rVV10": {"lowest site": {"place": "0.3 Å from a fourfold hollow", "nearest_neighbours_A": "1 Cu at 2.56, 2 Cu at 2.66, 1 Au at 2.75", "height_over_the_clean_slab's_outermost_atom_A": 1.78, "most_displaced_atom_of_the_slab": "Au, by 0.10 Å", "adatom's_Bader_charge_e": 0.47, "adatom's_Hirshfeld_moment_muB": 4.08, "cell's_moment_muB": 4.62, "change_in_the_work_function_eV": -0.6, "atoms_around_the_adatom_A": "Mo 0.00 0.00 0.00; Cu -1.10 -1.09 -2.04; Cu 1.46 -1.03 -1.97; Cu -1.04 1.46 -1.97; Au 1.51 1.52 -1.71; Cu 0.20 0.21 -3.78"}, "saddle of the hop": {"energy_over_the_lowest_site_eV": 0.413, "place": "the site atop an atom", "nearest_neighbours_A": "1 Cu at 2.42", "height_over_the_clean_slab's_outermost_atom_A": 1.86, "most_displaced_atom_of_the_slab": "Cu, by 0.36 Å", "adatom's_Bader_charge_e": 0.48, "adatom's_Hirshfeld_moment_muB": 4.36, "cell's_moment_muB": 4.77, "change_in_the_work_function_eV": -0.59, "adatom's_rough_share_of_the_motion_along_the_path": 0.94, "atoms_around_the_adatom_A": "Mo 0.00 0.00 0.00; Cu 0.00 0.08 -2.42; Au 0.00 -2.39 -1.75; Au 0.00 2.54 -1.76; Cu -2.45 0.09 -2.07; Cu 2.46 0.08 -2.07; Cu -2.51 -2.43 -2.04; Cu 2.51 -2.43 -2.04; Cu -2.51 2.60 -2.05; Cu 2.51 2.60 -2.05"}, "saddle of the exchange, whose barrier isn't given": {"nearest_neighbours_A": "1 Cu at 2.44, 1 Cu at 2.50, 1 Cu at 2.52, 1 Au at 2.73, 1 Au at 2.74", "height_over_the_clean_slab's_outermost_atom_A": 1.22, "most_displaced_atom_of_the_slab": "Cu, by 2.43 Å, with its neighbours 1 Cu at 2.32, 1 Cu at 2.34, 1 Mo at 2.44 Å", "adatom's_Bader_charge_e": 0.59, "adatom's_Hirshfeld_moment_muB": 3.2, "cell's_moment_muB": 3.66, "change_in_the_work_function_eV": -0.23, "adatom's_rough_share_of_the_motion_along_the_path": 0.45, "atoms_around_the_adatom_A": "Mo 0.00 0.00 0.00; Cu 2.43 -0.09 0.14; Cu -1.52 1.33 -1.48; Cu -1.55 -1.33 -1.47; Au 1.04 -2.34 -0.95; Au 1.01 2.36 -0.96; Cu -0.24 -0.01 -3.13; Cu 2.22 -0.02 -3.20; Cu 3.42 1.29 -1.47; Cu 3.52 -1.33 -1.50; Cu -0.24 -2.53 -3.23; Cu -0.25 2.51 -3.25"}, "end of the exchange": {"nearest_neighbours_A": "1 Cu at 2.55, 1 Cu at 2.59, 1 Au at 2.61, 1 Cu at 2.64, 1 Au at 2.65, 1 Cu at 2.67, 1 Cu at 2.70, 1 Cu at 2.71, 1 Cu at 2.73", "height_over_the_clean_slab's_outermost_atom_A": 0.06, "most_displaced_atom_of_the_slab": "Cu, by 2.72 Å, with its neighbours 2 Cu at 2.40, 1 Mo at 2.55, 1 Au at 2.57 Å", "place": "in the place of the atom that it pushed out", "adatom's_Bader_charge_e": 0.7, "adatom's_Hirshfeld_moment_muB": 2.41, "cell's_moment_muB": 3.27, "change_in_the_work_function_eV": -0.18, "atoms_around_the_adatom_A": "Mo 0.00 0.00 0.00; Cu 1.64 1.22 1.53; Cu -2.57 -0.04 -0.31; Au 0.07 -2.61 -0.05; Cu 2.62 -0.05 -0.25; Au 0.07 2.64 0.08; Cu -1.21 1.22 -2.04; Cu 1.29 1.22 -2.04; Cu -1.23 -1.28 -2.05; Cu 1.31 -1.27 -2.03; Cu -2.43 2.44 -0.26; Cu -2.45 -2.54 -0.26; Cu 2.60 2.50 -0.27; Cu 2.58 -2.55 -0.26; Cu 0.04 -0.03 -3.83"}, "rearranged structure": {"energy_over_the_lowest_site_eV": -0.589, "nearest_neighbours_A": "2 Cu at 2.58, 1 Cu at 2.61, 1 Cu at 2.66, 1 Au at 2.70, 1 Cu at 2.71, 1 Au at 2.73, 2 Cu at 2.87", "height_over_the_clean_slab's_outermost_atom_A": 0.2, "most_displaced_atom_of_the_slab": "Au, by 2.77 Å, with its neighbours 1 Cu at 2.51, 1 Cu at 2.52, 1 Cu at 2.64, 1 Mo at 2.73 Å", "adatom's_Bader_charge_e": 0.71, "adatom's_Hirshfeld_moment_muB": 2.5, "cell's_moment_muB": 3.14, "change_in_the_work_function_eV": -0.08, "atoms_around_the_adatom_A": "Mo 0.00 0.00 0.00; Cu -2.56 -0.31 -0.17; Cu 0.40 1.22 -2.24; Cu 0.38 -1.28 -2.25; Cu -0.97 -2.44 -0.43; Au 2.69 -0.06 0.04; Cu -0.85 2.54 -0.42; Au -1.79 1.33 1.57; Cu 1.53 -2.39 -0.39; Cu 1.62 2.33 -0.39; Cu -2.07 1.15 -2.17; Cu -2.13 -1.34 -2.26; Cu 2.92 1.20 -2.24; Cu 2.89 -1.31 -2.24; Cu -3.41 2.19 -0.33; Cu -0.87 -0.06 -4.00"}}, "in_the_other_searches": {"PBEsol": {"lowest site": {"place": "0.3 Å from a fourfold hollow", "nearest_neighbours_A": "1 Cu at 2.48, 2 Cu at 2.56, 1 Au at 2.66", "size_of_the_adatom's_moment_muB": 3.42}, "saddle of the easiest hop": {"place": "the site atop an atom", "nearest_neighbours_A": "1 Cu at 2.36", "size_of_the_adatom's_moment_muB": 3.81}}, "RPBE": {"lowest site": {"place": "0.3 Å from a fourfold hollow", "nearest_neighbours_A": "1 Cu at 2.59, 2 Cu at 2.68, 1 Au at 2.75", "size_of_the_adatom's_moment_muB": 3.89}, "saddle of the easiest hop": {"place": "the site atop an atom", "nearest_neighbours_A": "1 Cu at 2.45", "size_of_the_adatom's_moment_muB": 4.22}}}, "clean_surface": {"work_function_eV": {"r²SCAN+rVV10": 4.79, "PBEsol": 4.83, "RPBE": 4.5}, "top_layer's_d_band_centre_from_the_Fermi_level_eV": {"r²SCAN+rVV10": {"Au": -4.26, "Cu": -2.52}}}, "free_atom": {"moment_muB": {"r²SCAN+rVV10": 6.0, "PBEsol": 6.0, "RPBE": 6.0}}, "notes_on_the_results": {"doubts": ["The search met a structure in which the atom has gone beneath the surface, or displaced or reacted with its atoms, and which is 0.59 eV lower in r²SCAN+rVV10, 1.24 eV lower in PBEsol and 1.15 eV lower in RPBE. So any barriers are those of a metastable adatom, and the barrier to that structure, which wasn't calculated, may be lower."]}, "run_times": ["r²SCAN+rVV10 relaxation of a bulk metal in the DFT code (1 atoms): 8 s on 8 vCPUs (AMD EPYC).", "r²SCAN+rVV10 relaxation of a clean slab (80 atoms): 375 s on 16 vCPUs (AMD EPYC).", "search for sites and paths on the learned potential PET-MAD-S v1.6.0 (81 atoms): 844 s on 8 vCPUs (Intel Xeon).", "r²SCAN+rVV10 single points that steer the search in the DFT code, 15 runs (81 atoms): 92 to 438 s each on 16 vCPUs (AMD EPYC, AMD EPYC 9755, Intel Xeon, Intel Xeon 6975P-C).", "search for sites and paths on the learned potential PET-OMat-S v1.0.0, corrected to the DFT points so far (81 atoms): 323 s on 16 vCPUs (AMD EPYC).", "search for sites and paths on the learned potential PET-OMat-S v1.0.0, corrected to the DFT points so far, 9 runs (81 atoms): 202 to 491 s each on 8 vCPUs (AMD EPYC).", "r²SCAN+rVV10 points that settle a minimum, and its search for lower states, in the DFT code, 3 runs (81 atoms): 569 to 1,129 s each on 16 vCPUs (Intel Xeon, Intel Xeon 6975P-C).", "r²SCAN+rVV10 points that settle a saddle, and its search for lower states, in the DFT code, 2 runs (81 atoms): 712 to 1,059 s each on 16 vCPUs (AMD EPYC, Intel Xeon).", "r²SCAN+rVV10 single point of a clean slab, with the search for lower states, in the DFT code (80 atoms): 609 s on 16 vCPUs (AMD EPYC).", "r²SCAN+rVV10 states of a free atom in the DFT code (1 atoms): 25 s on 8 vCPUs (AMD EPYC).", "r²SCAN+rVV10 single points for the adatom's vibrations in the DFT code, 2 runs (81 atoms): 1,026 to 1,622 s each on 16 vCPUs (Intel Xeon).", "PBEsol relaxation of a bulk metal in the DFT code (1 atoms): 7 s on 8 vCPUs (AMD EPYC).", "PBEsol relaxation of a clean slab, 2 runs (80 atoms): 21 to 342 s each on 16 vCPUs (AMD EPYC, Intel Xeon).", "PBEsol single point of a clean slab, with the search for lower states, in the DFT code (80 atoms): 307 s on 16 vCPUs (AMD EPYC).", "PBEsol states of a free atom in the DFT code (1 atoms): 10 s on 8 vCPUs (AMD EPYC).", "PBEsol points that settle a minimum, and its search for lower states, in the DFT code, 3 runs (81 atoms): 475 to 816 s each on 16 vCPUs (AMD EPYC, Intel Xeon).", "PBEsol points that settle a saddle, and its search for lower states, in the DFT code, 4 runs (81 atoms): 387 to 2,365 s each on 16 vCPUs (AMD EPYC, Intel Xeon).", "PBEsol single points that steer the search in the DFT code, 7 runs (81 atoms): 57 to 427 s each on 16 vCPUs (AMD EPYC, AMD EPYC 9755, Intel Xeon, Intel Xeon 6975P-C).", "RPBE relaxation of a bulk metal in the DFT code (1 atoms): 6 s on 8 vCPUs (AMD EPYC).", "RPBE relaxation of a clean slab, 2 runs (80 atoms): 36 to 326 s each on 16 vCPUs (AMD EPYC).", "RPBE single point of a clean slab, with the search for lower states, in the DFT code (80 atoms): 225 s on 16 vCPUs (AMD EPYC).", "RPBE states of a free atom in the DFT code (1 atoms): 9 s on 8 vCPUs (AMD EPYC).", "RPBE points that settle a minimum, and its search for lower states, in the DFT code, 3 runs (81 atoms): 380 to 565 s each on 16 vCPUs (AMD EPYC, Intel Xeon, Intel Xeon 6975P-C).", "RPBE points that settle a saddle, and its search for lower states, in the DFT code, 3 runs (81 atoms): 452 to 2,791 s each on 16 vCPUs (AMD EPYC, Intel Xeon).", "RPBE single points that steer the search in the DFT code, 7 runs (81 atoms): 70 to 303 s each on 16 vCPUs (AMD EPYC, Intel Xeon)."]}